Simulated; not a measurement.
{"formula": "Nb6CrRu5", "space_group": "Cmmm", "property": "plasma frequency and Fermi velocity", "method": {"name": "r²SCAN", "program": "The DFT code and BoltzTraP2 26.3.1", "known_error": "In our tests on 28 metals, its plasma frequencies missed the measured ones by 13% in the median and were mostly too high, most of all in the magnets Fe and FeSn, at 1.7 and 2.6 times the measured."}, "notes": ["BoltzTraP2 interpolated the bands from 3381 irreducible k-points. The sums over the Fermi surface are at 300 K, without spin–orbit coupling. The plasma frequency is Drude's, unscreened. All electrons are taken to have one mean free path λ, which isn't calculated. Correlations that make electrons heavier are left out.", "The remaining notes are on the crystal's structure and ground state.", "r²SCAN puts the magnetic metals Cr, Fe and Co too low in energy beside many of their compounds, so one that has been made can seem unstable, most of all where that element is among its competing phases."], "values": {"plasma_frequency_eV": 3.78, "rms_fermi_velocity_1e5_m_per_s": 2.88, "resistivity_times_mean_free_path_1e-16_ohm_m2": 11.2, "lowest_plasma_frequency_eV": 2.98, "highest_plasma_frequency_eV": 4.25, "resistivity_times_mean_free_path_along_best_axis_1e-16_ohm_m2": 9.07, "resistivity_times_mean_free_path_along_worst_axis_1e-16_ohm_m2": 16.6}, "structure": {"cell": {"a": 4.437, "b": 13.393, "c": 6.285}, "sites": [["Nb", "4k", 0, 0, 0.2417], ["Nb", "8n", 0, 0.3395, 0.2461], ["Cr", "2b", 0.5, 0, 0], ["Ru", "2c", 0.5, 0, 0.5], ["Ru", "4i", 0, 0.1715, 0], ["Ru", "4j", 0, 0.1713, 0.5]], "relaxed_in": "r²SCAN", "starting_structure": "a calculated one from the Alexandria database"}, "ground_state": {"method": "r²SCAN", "program": "dft", "energy_above_hull_meV_per_atom": 66, "magnetic_order": "none"}, "notes_on_the_results": {"notes": ["The plasma frequency is 4.25 eV along c, 3.98 along a and 2.98 along b, with a root mean square of 3.78. On their own k-mesh, these sums have 1.02 states per eV and atom at the Fermi level.", "The resistivity times λ is 9.07 × 10⁻¹⁶ Ω m² along c, 10.2 along a and 16.6 along b, with a harmonic mean of 11.2."]}, "run_times": {"this_property": ["r²SCAN single point with band energies, 13 runs (12 atoms, 270 k-points): from 9 s (bands at 83 k-points) to 49 s (bands at 320 k-points) on 16 vCPUs, summing to 4.9 min.", "BoltzTraP2, band interpolation and Boltzmann transport, 4 runs (12 atoms): from 3 s (11 bands, 83 irreducible k-points) to 10 s (12 bands, 1,222 irreducible k-points) on 4 vCPUs (Intel Xeon), summing to 24 s.", "BoltzTraP2, band interpolation and Boltzmann transport (12 atoms, 12 bands, 3,381 irreducible k-points): 37 s on 32 vCPUs (Intel Xeon).", "Together these used 1.7 vCPU-hours."]}}